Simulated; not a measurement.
{"formula": "YIrGa4", "space_group": "Cmcm", "property": "orbital make-up of the electronic states", "method": {"name": "r²SCAN, with Löwdin's projections of the states", "program": "our DFT code", "known_error": "In our tests on 61 crystals, our DFT code and VASP agreed within 0.05 eV on a centre and 1 point on a share nine times in ten, but another choice of orbitals often changes a share by 10 to 60% of itself, and typically moves a centre by 0.1 eV, or by 0.3 for an early metal's d and 0.7 for a metal's p."}, "notes": ["Our DFT code projects the states on free atoms' orbitals, made orthogonal by Löwdin's method, and our own script averages over energy, so counts and shares are approximate.", "A shell's centre is the mean energy of the middle 80% of its filled states, over all its element's atoms, and its marks are the means around their 10% and 90% points. Its count includes its share of the bonds, so a formally empty shell has one too.", "Energies are from the Fermi level, and states are counted down to −12 eV, or −17 for Y 4d, Ga 4s and Ga 4p. A shell may have gaps between its marks, so its centre is a mean and needn't be a level. Weight in a distant band can pull a mark far out, and the centre too.", "Densities of states are of both spins, and are converged to about 5%, except beside narrow peaks and in dips. Those at the Fermi level are averaged over about 0.1 eV, so beside a steep edge they take in its tail.", "The rest of the states lies in shells that aren't named, such as most elements' outer s, or in no orbital, as between the atoms. Most metals' empty p shells aren't projected on, so their neighbours' counts and shares take in part of that weight.", "The d shell of Y is wide enough to take in part of the neighbours' states, so its weight in the filled states and at the Fermi level can be too high.", "These states are calculated without spin–orbit coupling, which would split Ir 5d."], "structure": {"cell": {"a": 4.217, "b": 15.465, "c": 6.6}, "sites": [["Y", "4c", 0, 0.3754, 0.25], ["Ir", "4c", 0, 0.7199, 0.25], ["Ga", "4a", 0, 0, 0], ["Ga", "4c", 0, 0.5625, 0.25], ["Ga", "8f", 0, 0.1808, 0.0493]], "relaxed_in": "r²SCAN", "starting_structure": "a calculated one from the Open Quantum Materials Database"}, "values": {"filled_shells": {"Y 4d": {"electrons_per_atom": 2.1, "centre_eV": -2.76, "lower_mark_eV": -7.2, "upper_mark_eV": -0.5}, "Ir 5d": {"electrons_per_atom": 8.1, "centre_eV": -3.09, "lower_mark_eV": -5.3, "upper_mark_eV": -1.3}, "Ga 4s": {"electrons_per_atom": 1.1, "centre_eV": -6.59, "lower_mark_eV": -9.9, "upper_mark_eV": -2.4}, "Ga 4p": {"electrons_per_atom": 2.0, "centre_eV": -3.66, "lower_mark_eV": -8.3, "upper_mark_eV": -0.8}}, "states_at_the_fermi_level_per_eV_per_atom": 0.27, "mean_states_per_eV_per_atom_in_ranges_from_the_fermi_level": {"−1.5 to 0 eV": 0.44, "−0.3 to 0 eV": 0.29, "0 to 0.3 eV": 0.27, "0 to 1.5 eV": 0.28}, "shares_at_the_fermi_level_percent": {"Ga 4p": 46, "Y 4d": 22, "Ir 5d": 18, "Ga 4s": 10, "the rest": 5}, "states_at_the_fermi_level_per_eV_per_atom_of_its_element": {"Y 4d": 0.36, "Ir 5d": 0.3, "Ga 4s": 0.04, "Ga 4p": 0.19}}, "ground_state": {"method": "r²SCAN", "program": "our DFT code", "energy_above_hull_meV_per_atom": 63, "magnetic_order": "none"}, "notes_on_the_results": {"notes": ["Within 1.5 eV of the Fermi level the density of states, per eV and atom and averaged over about 0.1 eV, is highest (0.60) at −0.85 eV. Within 1.5 eV of the Fermi level it is lowest (0.22) at +0.85 eV."]}, "run_times": {"this_property": ["Our DFT code, r²SCAN single point with density of states (12 atoms, 486 k-points, 2,560-point k-mesh for the density of states): 56 s on 16 vCPUs (AMD EPYC)."]}}